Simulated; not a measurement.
{"formula": "Ca4Sb2O", "space_group": "I4/mmm", "property": "point defect", "of": {"defect": "Li on Ca's site", "site": ["Ca", "4c", 0, 0.5, 0]}, "method": {"name": "DD-RSH-CAM supercell at one k-point, with the atoms held where r²SCAN+rVV10 left them after a search in PBEsol, and corrected for its size", "program": "VASP 6.6.1, with our DFT code for the band gap and the permittivities, and pydefect 0.10.1 for the correction", "known_error": "Four deep acceptors' levels were 0.4 to 1.2 eV deeper than measured."}, "notes": ["Only the nearest neighbours are listed, so longer bonds may be left out.", "The remaining notes are on the crystal's structure and ground state.", "The gap in r²SCAN+rVV10 is typically 20 to 30% too narrow, by our tests.", "With spin–orbit coupling a gap in r²SCAN+rVV10 is usually too narrow, so it needn't be nearer the real one than the gap without."], "caution": "Some of these results are doubtful; see the notes after them.", "values": {"host_band_gap_eV": 1.73, "stable_charges": [0, -1], "transition_levels": [{"charges": "0/-1", "above_valence_band_eV": 0.01, "below_conduction_band_eV": 1.72, "kind": "shallow acceptor"}]}, "structure": {"cell": {"a": 4.668, "c": 16.212}, "sites": [["Ca", "4c", 0, 0.5, 0], ["Ca", "4e", 0, 0, 0.1651], ["Sb", "4e", 0, 0, 0.3607], ["O", "2a", 0, 0, 0]], "relaxed_in": "r²SCAN+rVV10", "starting_structure": "a measured one from the Crystallography Open Database"}, "ground_state": {"method": "r²SCAN+rVV10", "program": "our DFT code", "energy_above_hull_meV_per_atom": 0, "magnetic_order": "none"}, "notes_on_the_results": {"notes": ["Charges from +1 to −1 were calculated, in a supercell of 49 atoms whose images lie 10.4 Å apart. There, at one mean-value k-point, away from Γ, VASP relaxed ten defect structures with PBEsol, and then, with r²SCAN+rVV10, the best at each charge that the defect held. A relaxation stops, often at its first step in the second functional, once it is predicted to gain under 4 meV more in the first or 8 meV in the second, and that gain is counted. One that runs out of steps may have up to 50 meV left. The size correction (after Kumagai and Oba) uses a static permittivity of 17 to 33 by axis. Of two sites it is on the one that is lowest at a charge of −1, by 0.25 eV in PBEsol. Its other charges were started only there, and on another site its levels may differ.", "VASP then ran DD-RSH-CAM on two of the defect's structures and on the perfect cell, with the atoms held. Those are the states that were stable in r²SCAN or might become so, and the hybrid hasn't tested any other charge. The valence-band top is the perfect cell's highest level, moved by r²SCAN's step from its k-point to the true top, and the gap of 1.7 eV is DD-RSH-CAM's by our DFT code. These values leave out spin–orbit coupling, which narrows the ground state's gap by 0.18 eV. DD-RSH-CAM's share of exact exchange falls from 100% at short range to 13% at long range, which is the inverse of the crystal's electronic permittivity, and is half way between at 0.4 Å.", "As the Fermi level rises through the gap, the defect's charge goes from 0 to −1. (0/−1) is shallow: no deeper state of its hole was found, and a hydrogen-like model with a calculated band mass of 0.44 free-electron masses binds it by roughly 0.013 eV. No positive state was found to be stable in the gap.", "Counting from the valence-band top, the study from r²SCAN+rVV10's energies, in HSE06's gap of 1.5 eV, has (0/−1) shallow, about 0.013 eV from the valence-band top by a hydrogen-like model.", "At a charge of −1, it has 2 O at 2.32 to 2.34 Å and 4 Sb at 3.27 Å, where Ca had 2 O at 2.33 Å and 4 Sb at 3.25 Å.", "In DD-RSH-CAM some of the charge is in a band at a charge of 0, so that state is left out.", "These further numbers aren't settled. A state at a charge of 0 isn't counted, since some of the charge is in a band. If it is counted, then by DD-RSH-CAM's own states, at 0 and −1, (0/−1) lies 0.08 eV above the valence-band top. The energy of so spread a hole depends on the cell. At its one k-point, the perfect crystal's highest filled level lies 0.25 eV below the valence-band top, and the hole gains up to 0.22 eV by exchange with itself.", "A shallow level's depth isn't the hybrid's own, since the model takes its mass and permittivity from the study in r²SCAN. In our tests on nine oxides of Zn, Cd or main-group metals, DD-RSH-CAM's gap was always wider than the measured one, by 0.7 eV on average. So this gap may be too wide, and levels may lie nearer one edge or both than is given."]}, "run_times": {"this_property": ["Our DFT code, r²SCAN DFPT permittivity and Born charges with their ground state (7 atoms, 100 k-points, 600-point k-mesh for the density and further k-points of its own for the field's response): 87 s on 4 vCPUs (Intel Xeon Platinum 8259CL).", "Our DFT code, RPA@r²SCAN dielectric matrix at one q-point with its ground state (7 atoms, 9 k-points, 737 empty bands, 150 eV screening cutoff): 12 s on 16 vCPUs (Intel Xeon).", "Our DFT code, DD-RSH-CAM single point (7 atoms, 147 k-points): 36 s on 16 vCPUs (AMD EPYC).", "Our DFT code, DD-RSH-CAM's screened stand-in single point with band energies (7 atoms, 147 k-points, bands at 2 k-points): 73 s on 16 vCPUs (Intel Xeon).", "Our DFT code, r²SCAN single point, 2 runs (7 atoms): 6 s (75 k-points) and 7 s (243 k-points) on 4 vCPUs (Intel Xeon Platinum 8488C).", "Our DFT code, r²SCAN single point with band energies, 5 runs (7 atoms, 75 k-points): from 4 s (bands at 5 k-points) to 8 s (bands at 55 k-points) on 4 vCPUs, summing to 29 s.", "Our DFT code, HSE06 single point with band energies (7 atoms, 147 k-points, bands at 2 k-points): 58 s on 16 vCPUs (AMD EPYC).", "Our DFT code, r²SCAN single point with band energies (7 atoms, 147 k-points, bands at 4 k-points): 7 s on 4 vCPUs (AMD EPYC).", "Our DFT code, r²SCAN DFPT Γ-point phonons, permittivity and Born charges with their ground state (7 atoms, 100 k-points, 600-point k-mesh for the density and further k-points of its own for the field's response): 37 s on 16 vCPUs (AMD EPYC).", "pydefect, finite-size charge corrections, 10 runs: 2 to 3 s each on 4 vCPUs, summing to 25 s.", "Its runs, timed or not, include those on the perfect crystal, and the semilocal search for the defect's structures."]}}